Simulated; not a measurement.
{"formula": "HfP2O7", "space_group": "Pnnm", "property": "band gap", "method": {"name": "HSE06, without phonons or spin–orbit coupling, but for the values that name the coupling", "program": "dft"}, "notes": ["The change that spin–orbit coupling makes to the gap is from HSE06 made self-consistent with it."], "caution": "The crystal's structure or ground state is in some doubt; see the notes after the results.", "structure": {"cell": {"a": 6.773, "b": 8.443, "c": 5.412}, "sites": [["Hf", "2a", 0, 0, 0], ["P", "4g", 0.1895, 0.3927, 0], ["O", "2c", 0, 0.5, 0], ["O", "4g", 0.1194, 0.223, 0], ["O", "8h", 0.1971, 0.9326, 0.268]], "relaxed_in": "r²SCAN", "starting_structure": "a guess, made by putting other elements into another crystal's structure, and relaxing or resizing it with learned potentials"}, "values": {"band_gap_eV": 6.79, "gap_type": "direct", "valence_top_at": "Γ", "conduction_bottom_at": "Γ", "least_direct_gap_eV": 6.79, "band_gap_with_spin_orbit_eV": 6.75, "least_direct_gap_with_spin_orbit_eV": 6.75}, "ground_state": {"method": "r²SCAN", "program": "dft", "energy_above_hull_meV_per_atom": 20, "band_gap_eV": 5.58, "band_gap_with_spin_orbit_eV": 5.53, "magnetic_order": "none"}, "notes_on_the_results": {"notes": ["The remaining notes are on the crystal's structure and ground state.", "The crystal lies 20 meV per atom above another structure of this formula, one from the Materials Project in space group P2_1/c."], "on_the_method": {"known_error": "In our tests on 19 crystals other than halides to which it gave over 6 eV, HSE06 missed the measured gap, mostly an edge of absorption, by 0.65 eV on average, and was usually too narrow."}}, "run_times": {"this_property": ["HSE06 single point with band energies (20 atoms, 24 k-points, bands at 5 k-points): 19 s on 16 vCPUs (AMD EPYC).", "HSE06 single point (20 atoms, 18 k-points): 13 s on 16 vCPUs (AMD EPYC).", "HSE06+SOC single point (20 atoms, 18 k-points): 75 s on 16 vCPUs (AMD EPYC).", "Together these used 29 vCPU-minutes."]}}